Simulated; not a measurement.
{"title": "Si₂H₆(g) → SiH₃* + SiH₃*, at whichever two nearby dimer atoms give the lowest path (bare Ge and bare Ge) on Ge(001)-2×1", "sort": "dissociative adsorption", "process": "epitaxy on Ge from the vapour, or its doping, pretreatment or contamination", "equation": "Si₂H₆(g) → SiH₃* + SiH₃*", "surface": "Ge(001)-2×1: rows of dimers, eight to a cell. It is clean. The site is whichever two nearby dimer atoms give the lowest path (Ge and Ge), which are bare. In the equation, * marks a group on the surface.", "molecules": ["disilane"], "series": [{"series": "dissociative adsorption, as the crystal changes (reaction: Si₂H₆(g) → SiH₃* + SiH₃*; face: (001)-2×1; cover of the other sites: none; site: whichever two nearby dimer atoms give the lowest path)", "what_changes": "the crystal", "here": "Ge, at whichever two nearby dimer atoms give the lowest path (bare Ge and bare Ge)"}, {"series": "dissociative adsorption, as the reaction changes (crystal: Ge; face: (001)-2×1; cover of the other sites: none; at whichever two nearby dimer atoms give the lowest path (bare Ge and bare Ge))", "what_changes": "the reaction", "here": "Si₂H₆(g) → SiH₃* + SiH₃*"}, {"series": "dissociative adsorption, as the strain changes (reaction: Si₂H₆(g) → SiH₃* + SiH₃*; crystal: Ge; face: (001)-2×1; cover of the other sites: none; at whichever two nearby dimer atoms give the lowest path (bare Ge and bare Ge))", "what_changes": "the strain", "here": "none"}, {"series": "dissociative adsorption, as the top layers change (reaction: Si₂H₆(g) → SiH₃* + SiH₃*; crystal: Ge; face: (001)-2×1; cover of the other sites: none; site: whichever two nearby dimer atoms give the lowest path)", "what_changes": "the top layers", "here": "the crystal's own, at whichever two nearby dimer atoms give the lowest path (bare Ge and bare Ge)"}], "method": {"slab": "The slab has 7 atomic layers, and was built at the bulk's r²SCAN+rVV10 lattice constants. Its lowest two layers are held, as is the underside's ending of H. The top's reconstruction and cover were chosen, and weren't tested against others. For this record DFT relaxed all but the 64 held atoms of the slab's 144 (Ge₁₁₂H₃₂), in a periodic cell of 16.00 by 16.00 Å at 90° (2.56 nm²) that is 27.5 Å high.", "dft": "Plane-wave PAW DFT in our DFT code, with a cutoff of 510 eV (around which the plane waves fade out), the single k-point (0.25, 0.25), Gaussian smearing of 0.02 eV and a dipole correction. Each gas is one molecule in a box, at the same cutoff. Structures were converged on r²SCAN+rVV10's own forces, to 0.03 eV/Å unless a doubt says otherwise, by our optimiser, in which a learned potential only chooses the next point. Each energy is then a single point with a search for lower electronic states, magnetic ones included. The values in HSE06-D3(BJ), rev-vdW-DF2 and RPBE are such single points on r²SCAN+rVV10's structures, and not those methods' own minima or saddles. RPBE has no dispersion term, so can put a state that dispersion binds, as it does a large adsorbed molecule, far too high.", "search": "Paths were searched with the potential PET-MAD (PET-MAD-S 1.6, learned from r²SCAN without spin), with D3(BJ) added. From 10 choices of reacting atoms it relaxed 112 poses with the bonds half made, tried to climb from 22 of them to saddles, and drove the bonds from 10 other starts, and found 4 paths, repeats included. The choices were of these sorts: the two halves go to the two atoms of one dimer; the two halves go to neighbouring atoms of two dimers in one row; the two halves go to facing atoms of two dimer rows; the two halves go to opposite ends of two neighbouring dimers. 3 of the lowest paths were then tried in DFT. The record gives one that runs downhill from the gas if there is one, and otherwise the lowest, preferring those without side reactions. Each saddle has a negative curvature in DFT, and was followed down on both sides. A lower path, or another reaction altogether, may exist. Any barrier between the gas and the path's start wasn't searched for in DFT.", "zero_point_terms": "They are harmonic, from the vibrations of 14 atoms at and around the reacting bonds, with all the others held. Each is for r²SCAN+rVV10's own states, and needn't suit a method whose value is between others.", "warnings": "The optimiser's points go through the program's interface for dynamics, which can warn of a trajectory's energy whenever the search jumps to an unrelated structure. A real change of electronic state at a given structure shows against its single point, and is then listed as a doubt."}, "known_errors": ["This sort of step missed our check against measurements. Against 3 measured activation energies of hydrides' and HCl's sticking on Si(001) and Ge(001), with zero-point terms added and the lowest of our mechanisms for each, r²SCAN+rVV10 was off by 0.33 eV on average (98% of their mean size), and too low in each. On the same structures the error was 0.26 eV (77%) in HSE06-D3(BJ), 0.21 eV (62%) in rev-vdW-DF2, 0.19 eV (57%) in RPBE. An apparent activation energy of sticking is only a rough measure of the saddle's energy from the gas.", "In 94 random steps of this kind, a second search with two to four times the tries found a path more than 0.1 eV lower, or one with no barrier, in 6, where barriers averaged 1.0 eV. Six slower ones hadn't ended, and neither search can find a mechanism that wasn't among its routes.", "On our structures, mostly of non-metals, VASP's single points repeated 133 of r²SCAN+rVV10's barriers to 0.008 eV on average (1% of their mean size), and 159 reaction energies to 0.012 eV (1%). A finer k-mesh moved such values by under 0.01 eV on average (under 1%), and by 0.17 eV at most.", "Energies are electronic ones, extrapolated to no smearing, with no zero-point, thermal or entropy terms and no spin–orbit coupling. They hold for this slab and coverage, and the slab's size wasn't varied for this case."], "doubts": ["Some of these results are doubtful; see the notes after them."], "reacting_bonds": {"site_and_mechanism": "the two halves go to the two atoms of one dimer", "bonds_to_form": ["Si145–Ge11", "Si146–Ge12"], "bonds_to_break": ["Si145–Si146"]}, "outcome": "One saddle was found on the path.", "values": [{"quantity": "barrier", "definition": "The energy of the saddle less that of the adsorbed complex. The path itself starts 0.08 eV above the latter, and no barrier between those two was calculated.", "eV": {"r²SCAN+rVV10": 0.91, "HSE06-D3(BJ)": 1.05, "rev-vdW-DF2": 0.96, "RPBE": 0.72}, "agreement": "The slab's 3 methods with dispersion span 0.14 eV, or 15% of r²SCAN+rVV10's value.", "zero_point_term_to_add_eV": {"r²SCAN+rVV10": -0.07}}, {"quantity": "saddle's energy from the gas", "definition": "The energy of the saddle less that of the reactants apart. It's negative where the saddle lies below the gas's level.", "eV": {"r²SCAN+rVV10": 0.37, "HSE06-D3(BJ)": 0.3, "rev-vdW-DF2": 0.52, "RPBE": 1.11}, "agreement": "The slab's 3 methods with dispersion agree on the sign, and span 0.22 eV, or 59% of r²SCAN+rVV10's value. RPBE, without dispersion, has the same sign as r²SCAN+rVV10.", "zero_point_term_to_add_eV": {"r²SCAN+rVV10": -0.05}}, {"quantity": "reverse barrier", "definition": "The energy of the saddle less that of the path's end.", "eV": {"r²SCAN+rVV10": 2.34, "HSE06-D3(BJ)": 2.42, "rev-vdW-DF2": 2.13, "RPBE": 2.15}, "agreement": "The slab's 3 methods with dispersion span 0.29 eV, or 12% of r²SCAN+rVV10's value.", "zero_point_term_to_add_eV": {"r²SCAN+rVV10": -0.08}}, {"quantity": "largest rise", "definition": "Each method's own largest rise from one state to a later one, between the reactants and the products, among the states that it calculated. In r²SCAN+rVV10 it's from the adsorbed complex to the saddle.", "eV": {"r²SCAN+rVV10": 0.91, "HSE06-D3(BJ)": 1.05, "rev-vdW-DF2": 0.96, "RPBE": 1.11}, "agreement": "The slab's 3 methods with dispersion span 0.14 eV, or 15% of r²SCAN+rVV10's value.", "zero_point_term_to_add_eV": {"r²SCAN+rVV10": -0.07}}, {"quantity": "adsorption energy", "definition": "The energy of the adsorbed complex less that of the reactants apart. It's negative where the gas binds, before it reacts. Only places near the reacting sites were searched.", "eV": {"r²SCAN+rVV10": -0.54, "HSE06-D3(BJ)": -0.75, "rev-vdW-DF2": -0.44, "RPBE": 0.38}, "agreement": "The slab's 3 methods with dispersion agree on the sign, and span 0.31 eV, or 57% of r²SCAN+rVV10's value. RPBE, without dispersion, has the opposite sign to r²SCAN+rVV10.", "zero_point_term_to_add_eV": {"r²SCAN+rVV10": 0.02}}, {"quantity": "reaction energy", "definition": "The energy of the path's end less that of the reactants apart. It's negative where the step releases energy. The product is the minimum in which this path ends, and may not be the lowest.", "eV": {"r²SCAN+rVV10": -1.96, "HSE06-D3(BJ)": -2.12, "rev-vdW-DF2": -1.6, "RPBE": -1.04}, "agreement": "The slab's 3 methods with dispersion agree on the sign, and span 0.52 eV, or 27% of r²SCAN+rVV10's value. RPBE, without dispersion, has the same sign as r²SCAN+rVV10.", "zero_point_term_to_add_eV": {"r²SCAN+rVV10": 0.04}}], "rate_constants": {"about": "log₁₀ of rates in s⁻¹ over one saddle at one site, by harmonic transition-state theory. Each takes its method's energies, and r²SCAN+rVV10's quantum vibrations of the atoms that the zero-point terms cover, with those under 50 cm⁻¹ raised to that. The spread is that of the methods with dispersion. It isn't the whole error, since tunnelling, other paths, anharmonic motion and the other atoms' entropy are left out. None is given where a barrier is too low for the theory, or from a molecule that the method binds by under 3kT. They haven't been checked against measurements, and aren't rates of growth or etching.", "tables": [{"of": "From the gas over the saddle. It's for a free site and an ideal gas at 1 Torr, and holds while adsorbed molecules mostly desorb again. None is given where they would mostly fill the site.", "rates": [{"celsius": 300, "log10_per_second": {"r²SCAN+rVV10": -1.5, "HSE06-D3(BJ)": -0.9, "rev-vdW-DF2": -2.8, "RPBE": -8.0}, "spread_in_decades": 1.9}, {"celsius": 400, "log10_per_second": {"r²SCAN+rVV10": -1.0, "HSE06-D3(BJ)": -0.4, "rev-vdW-DF2": -2.1, "RPBE": -6.5}, "spread_in_decades": 1.7}, {"celsius": 500, "log10_per_second": {"r²SCAN+rVV10": -0.6, "HSE06-D3(BJ)": -0.1, "rev-vdW-DF2": -1.5, "RPBE": -5.3}, "spread_in_decades": 1.4}]}, {"of": "From the adsorbed complex over the saddle. The molecule can desorb instead, so this doesn't rank gases by how readily they react.", "rates": [{"celsius": 300, "log10_per_second": {"r²SCAN+rVV10": 5.0, "HSE06-D3(BJ)": 3.8, "rev-vdW-DF2": 4.6, "RPBE": null}, "spread_in_decades": 1.2}, {"celsius": 400, "log10_per_second": {"r²SCAN+rVV10": 6.1, "HSE06-D3(BJ)": 5.1, "rev-vdW-DF2": 5.8, "RPBE": null}, "spread_in_decades": 1.0}, {"celsius": 500, "log10_per_second": {"r²SCAN+rVV10": 7.0, "HSE06-D3(BJ)": 6.1, "rev-vdW-DF2": 6.7, "RPBE": null}, "spread_in_decades": 0.9}]}, {"of": "Backwards from the path's end over the saddle.", "rates": [{"celsius": 300, "log10_per_second": {"r²SCAN+rVV10": -7.6, "HSE06-D3(BJ)": -8.3, "rev-vdW-DF2": -5.8, "RPBE": -6.0}, "spread_in_decades": 2.5}, {"celsius": 400, "log10_per_second": {"r²SCAN+rVV10": -4.7, "HSE06-D3(BJ)": -5.3, "rev-vdW-DF2": -3.1, "RPBE": -3.3}, "spread_in_decades": 2.2}, {"celsius": 500, "log10_per_second": {"r²SCAN+rVV10": -2.5, "HSE06-D3(BJ)": -3.0, "rev-vdW-DF2": -1.1, "RPBE": -1.2}, "spread_in_decades": 1.9}]}]}, "notes": ["A separate search over sites and conformers found no product of this equation alone that lies more than 0.05 eV below this path's."], "states": {"about": "All of these are r²SCAN+rVV10's, unless a key names another method. An atom's number is its place in the cell, and a bonded neighbour is any atom within about 1.3 times the sum of the covalent radii, which at a saddle can be a mere contact. Energies count from the surface before the step, with any arriving gas far away. An imaginary wavenumber is from DFT's curvature along a direction that the optimiser's model gave, so its size is a lower limit. Stiff vibrations are the harmonic ones above 1300 cm⁻¹, of the atoms around the reacting bonds alone. Bader's charges are left out where their basins were doubtful, and on a slab with covalent bonds between like atoms, where their signs can mislead. Löwdin's are on another scale, and are too positive by the electrons that their orbitals miss, as their mean shows. A slab's gap and edges are those of the whole thin slab at its k-points, surface states and underside included, so they aren't the material's own. Those points omit Γ, so they can overstate even the slab's gap, and serve only to compare states. Where a molecule has no bound empty level, its LUMO is a state of its box. The dipole is the whole cell's, and is positive where its positive end is on top.", "in_order": [{"state": "the surface before the step", "is": "a minimum", "bonded_neighbours_Å": {"Ge11": "Ge27 2.44, Ge23 2.44, Ge12 2.53", "Ge12": "Ge24 2.53, Ge28 2.53, Ge11 2.53"}, "loewdin_charges_e": {"Ge11": 0.2, "Ge12": -0.09, "mean of all atoms": 0.03}, "gap_eV": {"r²SCAN+rVV10": 0.72, "HSE06-D3(BJ)": 1.07}, "band_edges_from_the_vacuum_eV": {"r²SCAN+rVV10": {"highest_filled": -5.14, "lowest_empty": -4.41}, "HSE06-D3(BJ)": {"highest_filled": -5.23, "lowest_empty": -4.15}}, "dipole_e_Å": -0.1}, {"state": "the arriving gas", "is": "a molecule of Si₂H₆", "lengths_Å": {"Si145–Si146": 2.34}, "stiff_vibrations_per_cm": [2209, 2214, 2215, 2216, 2224, 2225], "bonded_neighbours_Å": {"Si145": "H150 1.48, H151 1.48, H152 1.48, Si146 2.34", "Si146": "H149 1.48, H148 1.48, H147 1.48, Si145 2.34"}, "loewdin_charges_e": {"Si145": 0.4, "Si146": 0.4, "mean of all atoms": 0.05}, "homo_lumo_gap_eV": {"r²SCAN+rVV10": 7.19, "HSE06-D3(BJ)": 7.45}}, {"state": "the adsorbed complex", "is": "a minimum off the path, the lowest that was found with the gas whole, which may lie at another site", "energy_eV": -0.54, "lengths_Å": {"Si145–Si146": 2.35, "H147–Ge14": 1.93, "Si146–Ge14": 3.05}, "stiff_vibrations_per_cm": [1721, 2203, 2219, 2224, 2229, 2246], "bonded_neighbours_Å": {"Ge14": "H147 1.93, Ge26 2.47, Ge30 2.47, Ge13 2.58", "Si145": "H151 1.48, H150 1.48, H152 1.49, Si146 2.35", "Si146": "H149 1.48, H148 1.48, H147 1.57, Si145 2.35", "H147": "Si146 1.57, Ge14 1.93"}, "loewdin_charges_e": {"Ge14": 0.19, "Si145": 0.4, "Si146": 0.44, "H147": -0.07, "mean of all atoms": 0.03}, "gap_eV": {"r²SCAN+rVV10": 0.72, "HSE06-D3(BJ)": 1.07}, "dipole_e_Å": 0.13, "other_bonds_since_the_reactants": "Ge14–H147 formed"}, {"state": "the path's start", "is": "a minimum", "energy_eV": -0.47, "lengths_Å": {"Si145–Ge11": 3.16, "Si146–Ge12": 3.65, "Si145–Si146": 2.35}, "other_bonds_since_the_reactants": "Ge11–H150 formed"}, {"state": "the saddle", "is": "a saddle", "energy_eV": 0.37, "lengths_Å": {"Si145–Ge11": 2.54, "Si146–Ge12": 2.56, "Si145–Si146": 2.57}, "angles_deg": {"Si146–Si145–Ge11": 98, "Si145–Si146–Ge12": 81}, "imaginary_wavenumber_per_cm": 259, "stiff_vibrations_per_cm": [1415, 2019, 2113, 2180, 2190, 2220], "bonded_neighbours_Å": {"Ge11": "H150 1.84, Ge23 2.45, Ge27 2.46, Ge12 2.56, Si145 2.54", "Ge12": "Ge28 2.50, Ge24 2.51, Ge11 2.56, Si146 2.56", "Si145": "H152 1.48, H151 1.49, H150 1.65, Ge11 2.54, Si146 2.57", "Si146": "H148 1.49, H149 1.50, H147 1.51, Ge12 2.56, Si145 2.57"}, "loewdin_charges_e": {"Ge11": 0.09, "Ge12": 0.03, "Si145": 0.31, "Si146": 0.37, "mean of all atoms": 0.03}, "gap_eV": {"r²SCAN+rVV10": 0.71, "HSE06-D3(BJ)": 1.06}, "dipole_e_Å": -0.12, "other_bonds_since_the_reactants": "Ge11–H150 formed"}, {"state": "the path's end", "is": "a minimum", "energy_eV": -1.96, "lengths_Å": {"Si145–Ge11": 2.38, "Si146–Ge12": 2.37, "Si145–Si146": 4.28}, "stiff_vibrations_per_cm": [2192, 2197, 2204, 2211, 2212, 2215], "bonded_neighbours_Å": {"Ge11": "Si145 2.38, Ge27 2.47, Ge23 2.47, Ge12 2.50", "Ge12": "Si146 2.37, Ge28 2.46, Ge24 2.46, Ge11 2.50", "Si145": "H152 1.49, H151 1.49, H150 1.49, Ge11 2.38", "Si146": "H147 1.49, H148 1.49, H149 1.49, Ge12 2.37"}, "loewdin_charges_e": {"Ge11": -0.03, "Ge12": -0.01, "Si145": 0.42, "Si146": 0.43, "mean of all atoms": 0.03}, "gap_eV": {"r²SCAN+rVV10": 0.74, "HSE06-D3(BJ)": 1.09}, "dipole_e_Å": -0.04}]}, "structures": {"about": "Positions in Å of the reacting groups and the atoms that hold them, with the vacuum along +z. The slab is periodic in its plane, so two bonded atoms may be printed a cell apart. The minima and saddles are r²SCAN+rVV10's.", "the path's start": "Ge11 8.94 7.99 15.00; Ge12 11.39 8.02 15.72; Ge23 8.10 5.86 14.09; Ge24 11.91 6.13 14.12; Ge27 8.09 10.13 14.13; Ge28 11.90 9.89 14.11; Si145 8.70 7.93 18.15; Si146 10.23 6.23 18.69; H147 9.52 5.21 19.49; H148 10.81 5.58 17.49; H149 11.31 6.84 19.50; H150 8.11 7.73 16.73; H151 7.48 7.90 19.00; H152 9.28 9.29 18.15", "the saddle": "Ge11 8.60 7.99 15.13; Ge12 11.14 8.01 15.48; Ge23 8.07 5.83 14.09; Ge24 11.92 6.08 14.10; Ge27 8.07 10.15 14.10; Ge28 11.93 9.95 14.11; Si145 8.61 7.98 17.67; Si146 11.13 7.57 18.00; H147 10.57 7.81 19.39; H148 11.27 6.09 17.90; H149 12.48 8.19 18.19; H150 7.42 8.05 16.54; H151 7.96 6.86 18.41; H152 8.27 9.29 18.27", "the path's end": "Ge11 8.67 8.00 15.31; Ge12 11.17 8.00 15.34; Ge23 8.12 5.92 14.12; Ge24 11.89 6.03 14.06; Ge27 8.12 10.09 14.11; Ge28 11.89 9.97 14.05; Si145 7.92 8.04 17.57; Si146 12.20 7.97 17.48; H147 11.98 9.26 18.19; H148 11.65 6.86 18.30; H149 13.67 7.76 17.30; H150 6.46 8.29 17.59; H151 8.20 6.74 18.23; H152 8.61 9.13 18.32"}, "notes_on_the_results": {"doubts": ["Another proposed path, which might be lower, came to nothing in DFT. It reacted in another way first."]}, "run_times": ["relaxations with the learned potential PET-MAD and D3(BJ) (144 atoms): 27 s on 8 vCPUs (AMD EPYC).", "r²SCAN+rVV10 relaxation in our DFT code, with the learned potential PET-MAD choosing the steps, 8 runs (144 to 152 atoms): 70 to 2,029 s each on 16 vCPUs (AMD EPYC, Intel Xeon).", "r²SCAN+rVV10 single point in our DFT code, with a search for lower electronic states, 11 runs (144 to 152 atoms): 153 to 660 s each on 16 vCPUs (AMD EPYC, Intel Xeon).", "search for the step's paths with the learned potential PET-MAD and D3(BJ) (152 atoms): 9,176 s on 16 vCPUs (AMD EPYC).", "r²SCAN+rVV10 relaxation of a molecule in our DFT code, with the learned potential PET-MAD choosing the steps (8 atoms): 16 s on 8 vCPUs (AMD EPYC).", "r²SCAN+rVV10 single point of a molecule in our DFT code, with a search for lower electronic states (8 atoms): 25 s on 8 vCPUs (AMD EPYC).", "r²SCAN+rVV10 search for saddles and their ends in our DFT code, with the learned potential PET-MAD choosing the steps (152 atoms): 5,266 s on 16 vCPUs (AMD EPYC).", "rev-vdW-DF2 single point of a molecule in our DFT code, with a search for lower electronic states (8 atoms): 11 s on 8 vCPUs (AMD EPYC).", "RPBE single point of a molecule in our DFT code, with a search for lower electronic states (8 atoms): 6 s on 8 vCPUs (AMD EPYC).", "HSE06-D3(BJ) single point of a molecule in our DFT code, with a search for lower electronic states (8 atoms): 13 s on 8 vCPUs (AMD EPYC).", "rev-vdW-DF2 single point in our DFT code, with a search for lower electronic states (144 atoms): 159 s on 16 vCPUs (AMD EPYC).", "RPBE single point in our DFT code, with a search for lower electronic states (144 atoms): 130 s on 16 vCPUs (AMD EPYC).", "HSE06-D3(BJ) single point in our DFT code, with a search for lower electronic states (144 atoms): 44 s on one H200.", "rev-vdW-DF2 single points on 3 structures in our DFT code, with a search for lower electronic states (152 atoms): 574 s on 16 vCPUs (AMD EPYC).", "RPBE single points on 3 structures in our DFT code, with a search for lower electronic states (152 atoms): 735 s on 16 vCPUs (AMD EPYC).", "HSE06-D3(BJ) single points on 3 structures in our DFT code, with a search for lower electronic states (152 atoms): 120 s on one H200.", "r²SCAN+rVV10 force constants by finite differences in our DFT code, 4 runs (144 to 152 atoms): 1,263 to 3,061 s each on 16 vCPUs (AMD EPYC).", "r²SCAN+rVV10 force constants by finite differences in our DFT code (8 atoms): 80 s on 8 vCPUs (AMD EPYC).", "search for the lowest product with the learned potential PET-MAD and D3(BJ) (152 atoms): 440 s on 16 vCPUs (AMD EPYC)."]}